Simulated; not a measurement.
{"formula": "RbAg2MnCl8", "space_group": "P-1", "property": "refractive index and optical absorption", "method": {"name": "r²SCAN+U+rVV10 by independent particles, moved to HSE06's gap, without excitons, local fields, phonons or spin–orbit coupling", "program": "dft", "known_error": "We have no test on magnets, and in our tests on 54 other crystals with direct gaps over 1.2 eV, it missed the refractive index measured below the gap by 3% on average."}, "notes": ["HSE06 can hold up moments and open a false gap in a compound that is really a metal, as many with one d electron or a mixed valence are.", "The onsets share the error of HSE06's gap. In our tests on 44 magnetic insulators of 3d metals, HSE06 missed the measured gap, mostly an edge of absorption, by 0.7 eV on average, and was usually too wide.", "The remaining notes are on the crystal's structure and ground state.", "r²SCAN+U+rVV10 can choose the wrong magnetic order, or give one to a crystal that really has none."], "caution": "Some of these results are doubtful; see the notes after them.", "values": {"refractive_index_at_long_wavelengths": 2.2, "electronic_permittivity": 4.91, "refractive_index_at_589_nm": 1.85, "refractive_index_at_589_nm_by_polarisation": {"at 35° from b": 1.36, "at 25° from a": 1.98, "at 17° from c": 2.21}, "birefringence_at_long_wavelengths": 0.568, "birefringence_at_589_nm": 0.852, "abbe_number": null, "onset_of_direct_absorption_at_1_per_μm_eV": 1.41, "onset_above_band_gap_eV": 0.01, "onset_of_direct_absorption_at_10_per_μm_eV": 1.61, "direct_absorption_at_589_nm_per_μm": 3.3, "efficiency_of_an_ideal_solar_cell_0.5_μm_thick_by_direct_absorption_percent": 32.7}, "structure": {"cell": {"a": 6.32, "b": 6.518, "c": 8.074, "alpha": 73.83, "beta": 85.2, "gamma": 88.22}, "sites": [["Rb", "1a", 0, 0, 0], ["Ag", "2i", 0.4155, 0.4989, 0.2166], ["Mn", "1g", 0, 0.5, 0.5], ["Cl", "2i", 0.117, 0.5053, 0.7624], ["Cl", "2i", 0.2495, 0.2355, 0.4776], ["Cl", "2i", 0.2764, 0.7789, 0.341], ["Cl", "2i", 0.4992, 0.2275, 0.063]], "relaxed_in": "r²SCAN+U+rVV10 (U = 1.7 eV on Mn)", "starting_structure": "a calculated one from the Alexandria database"}, "ground_state": {"method": "r²SCAN+U+rVV10", "program": "dft", "energy_above_hull_meV_per_atom": 54, "magnetic_order": "antiferromagnetic"}, "notes_on_the_results": {"notes": ["Every transition is moved up by 0.96 eV, which makes the least direct gap 1.41 eV, as in HSE06. That is also its band gap.", "The transition across r²SCAN+U+rVV10's least direct gap is weak: its Kane energy 2|p|²/m is 0.03 eV, as a mean over polarisations. No transition at that point up to 3.0 eV higher has a mean Kane energy of 1 eV.", "Some polarisation reaches 1 per μm at 1.41 eV, and at 2.01 eV all of them do, a spread of 0.59 eV. The first polarisation lies at 41° from b and the last at 18° from a, 82° apart.", "Up to 8 eV, the mean ε₂, smoothed by 0.1 eV, has peaks of 5.9 at 1.7 eV, 3.3 at 3.5 eV and 1.6 at 5.3 eV.", "Light of 589 nm lies above the direct gap, so the index there is the real part of a complex one, which we haven't tested and which can change fast with the wavelength. The mean index rises by 0.6555 from 656 to 486 nm, for an Abbe number of 1.3, which doesn't count, since the crystal absorbs at or near those wavelengths.", "The mean indices, the absorption, its onsets and the efficiency are from n and k averaged over the three principal polarisations, whose permittivities are the eigenvalues of the complex tensor. The electronic permittivity is the mean of those eigenvalues in the static limit, and so needn't be the mean index squared. At 589 nm the three polarisations have indices of 1.37, 1.98 and 2.21, and coefficients 4πk/λ of 7.4, 0.68 and 1.9 per μm. The onsets that are given for single polarisations are for linear ones, which needn't be these. Where the polarisations differ much, a real film or powder can be far from their mean, depending on its grains' size and orientation.", "Sunlight (AM1.5G) offers 32.6 mA/cm² above the band gap of 1.41 eV, of which a film 500 nm thick on a mirror, with no reflection at its front, absorbs 32.0. With only the radiative loss of a perfect absorber with that gap, a film's efficiency would be 32.7%. That is as uncertain as the absorption near the edge.", "The shift exceeds the gap that it corrects, so the strength of the absorption near the edge is uncertain. Where that absorption is strong, the index is uncertain too, even at long wavelengths. In a magnet one shift for all transitions is crude, and those within an ion's own shell, which colour many such crystals, are missing.", "The remaining notes are on the crystal's structure and ground state.", "The crystal has moments on Ag, which has no U, and in our tests on such compounds the gap in r²SCAN+U+rVV10 was typically a third of HSE06's."]}, "run_times": {"this_property": ["HSE06 single point with band energies (24 atoms, 18 k-points, bands at 6 k-points, spin-polarised): 46 s on 32 vCPUs (Intel Xeon).", "r²SCAN+U+rVV10 single point with independent-particle optics (24 atoms, 72 k-points, 242 bands, k·p interpolation between the k-points, spin-polarised): 2.6 min on 16 vCPUs (Intel Xeon).", "r²SCAN+U+rVV10 single point with independent-particle optics (24 atoms, 72 k-points, 1 k-point for the optics, 41 empty bands, spin-polarised): 2.6 min on 16 vCPUs (Intel Xeon).", "Together these used 1.8 vCPU-hours."]}}